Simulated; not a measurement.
{"formula": "Ti2Ag", "space_group": "I4/mmm", "property": "a structure, formation energy and energy above competing phases from up to four learned potentials", "method": {"name": "a look by learned potentials, starting from the crystal as relaxed in r²SCAN", "program": "UPET 0.3.1; MACE 0.3.16; ASE 3.30", "run_in": "the learned potential PET-MAD", "as_run": ["Learned potentials relaxed the crystal again, with its symmetry kept, so the structure and all values here come from their relaxations and not from DFT's. They give no moments and no gap. This is PET-MAD's structure."], "in_general": "Up to four learned potentials, and not DFT, relax the crystal, its elements and its likeliest competing phases: PET-MAD 1.6 and PET-OMATPES, which learned r²SCAN, and PET-OMat and MACE-MPA-0, which learned PBE. The first that suits it gives the values. None has dispersion or tells magnetic orders apart. For nine in ten dense, nonmagnetic crystals, volume was within 1% of r²SCAN's, and energy above competing phases within 25 meV per atom. ASE relaxes each structure, and our own scripts compare their energies. A gas is taken as a solid, with a fixed correction to r²SCAN's gas in the potentials that learned that functional."}, "notes": ["potential | learned from | space group | volume (Å³ per atom) | formation energy (eV per atom) | height above the lowest mixture (meV per atom)", "Fixed settings of the potentials' relaxations of a crystal and its competing phases, unless a run says otherwise: BFGS moves the atoms and the cell together, in steps of up to 0.15 Å, until the forces are under 0.003 eV/Å or ten energies in a row lie within 0.04 meV per atom. It stops after 300 steps, or fewer in a cell of over 20 atoms, and has then settled only if its energy moved by under 2 meV per atom in the last fifth of those steps."], "structure": {"cell": {"a": 2.936, "c": 11.887}, "sites": [["Ti", "4e", 0, 0, 0.3284], ["Ag", "2a", 0, 0, 0]], "relaxed_in": "r²SCAN", "starting_structure": "a calculated one from the Materials Project"}, "values": {"volume_in_a_learned_potential_at_its_own_relaxed_structure_in_Å³_per_atom": 17.12, "formation_energy_in_a_learned_potential_at_its_own_relaxed_structures_in_eV_per_atom": -0.049, "energy_above_competing_phases_in_a_learned_potential_at_its_own_relaxed_structures_in_meV_per_atom": -4}, "notes_on_the_results": {"notes": ["Learned potentials relaxed the crystal again, with its symmetry kept, so the structure and all values here come from their relaxations and not from DFT's. They give no moments and no gap. This is PET-MAD's structure.", "Relaxed Ti₂Ag: space group I4/mmm, 3 atoms in the primitive cell, 17.12 Å³ per atom, 6.58 g/cm³", "{\"group\": \"I4/mmm\", \"cell\": {\"a\": 2.938, \"c\": 11.894}, \"sites\": [[\"Ti\", \"4e\", 0, 0, 0.3283], [\"Ag\", \"2a\", 0, 0, 0]]}", "Neighbours: Ti has 8 Ti (4 at 2.79 and 4 at 2.94 Å) and 4 Ag at 2.91 Å [cuboctahedron]. Ag has 8 Ti at 2.91 Å and 4 Ag at 2.94 Å [cuboctahedron].", "PET-MAD | r²SCAN | I4/mmm | 17.12 | −0.049 | −4", "PET-OMATPES | r²SCAN | I4/mmm | 17.08 | −0.069 | −20", "PET-OMat | PBE | I4/mmm | 17.31 | −0.080 | −25", "MACE-MPA-0 | PBE | I4/mmm | 17.21 | −0.067 | −15", "Each potential's energies are on its own scale. It relaxed the elements too, and the listed phases that were likeliest to compete: 3 compounds of other formulas. In PET-MAD the energy above these competing phases is −4 meV per atom, which is the height above the mixture.", "In each potential, the lowest mixture is 78% Ti₄Ag₃ (structure by analogy, space group I4/mmm) and 22% elemental Ti (space group P6_3/mmc), by atoms.", "Relaxing the crystal took 3 steps in PET-MAD, 11 steps in PET-OMATPES (from PET-MAD's result), 10 steps in PET-OMat and 10 steps in MACE-MPA-0."]}, "run_times": {"this_calculation": ["The learned potentials MACE-MPA-0, PET-MAD, PET-OMat and PET-OMATPES, relaxation in each, 8 runs: from 21 s (1 atom) to 41 s (2 atoms) on 4 vCPUs, summing to 4.4 min."]}}